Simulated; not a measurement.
{"formula": "RaSbO2Br", "space_group": "Cmcm", "property": "spin–orbit splittings at the band edges", "method": {"name": "r²SCAN with spin–orbit coupling", "program": "dft", "known_error": "In our tests on 11 semiconductors with no atom heavier than tellurium, r²SCAN's split-off energies were typically 5% under the measured ones (in Carrier and Wei, arXiv:cond-mat/0403409), while its gaps are usually too narrow, and its spin splittings have had only one test against measurement (Sakano et al., arXiv:1205.3005)."}, "notes": ["The bands, and so the gap, were made self-consistent with spin–orbit coupling, with no atom moved.", "The crystal has an inversion, which with time reversal keeps every level twofold, so no band's spins are split.", "Coordinates of k are in the reciprocal axes of the conventional cell.", "The remaining notes are on the crystal's structure and ground state.", "Nearly all the compounds of Ra from which the hull is built are copies of like elements' compounds, so a missing competing phase is likelier than usual.", "The gap in r²SCAN is typically 20 to 30% too narrow, by our tests."], "values": {"r²SCAN_gap_without_the_coupling_eV": 2.98, "r²SCAN_gap_with_the_coupling_eV": 2.97, "valence_top_at": "near k = (0.45, 0.01, 0)", "conduction_bottom_at": "near k = (0.35, 0.01, 0)", "valence_spin_splitting_meV": 0, "valence_spin_splitting_coefficient_α_eV_Å": 0, "conduction_spin_splitting_meV": 0, "conduction_spin_splitting_coefficient_α_eV_Å": 0}, "structure": {"cell": {"a": 6.065, "b": 14.055, "c": 5.615}, "sites": [["Ra", "4c", 0, 0.1209, 0.25], ["Sb", "4c", 0, 0.4372, 0.25], ["O", "8e", 0.2895, 0, 0], ["Br", "4c", 0, 0.7474, 0.25]], "relaxed_in": "r²SCAN", "starting_structure": "a guess, made by putting other elements into another crystal's structure, with its cell estimated from like compounds, by learned potentials and a fit to DFT's volumes"}, "ground_state": {"method": "r²SCAN", "program": "dft", "energy_above_hull_meV_per_atom": 0, "magnetic_order": "none"}, "notes_on_the_results": {"notes": ["Without the coupling, neither edge is a threefold level that lies clear of the other bands, so no split-off energy is given."]}, "run_times": {"this_property": ["r²SCAN+SOC single point with band energies (10 atoms, 48 k-points, with a search for the band edges over many further k-points): 3.7 min on 16 vCPUs (Intel Xeon)."]}}